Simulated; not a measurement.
{"formula": "BaTe", "space_group": "Fm-3m", "property": "relaxed structure and ground state", "method": {"name": "HSEsol", "program": "dft", "in_general": "The crystal is relaxed with density functional theory in a plane-wave PAW code, using HSEsol, a hybrid of PBEsol with a quarter of exact exchange at short range, with spin. DFT starts from a learned potential's guess (PET-MAD or PET-OMat) where that lies near the starting structure, and from the starting structure too where the guess goes far. A few collinear magnetic orders are tried wherever a moment survives, and the relaxation keeps the starting symmetry unless such an order lowers it. All this is at 0 K, for perfectly ordered crystals, without zero-point energy, spin–orbit coupling, a Hubbard U or long-range dispersion forces. Here r²SCAN relaxes each crystal first and searches its magnetic orders. HSEsol then relaxes it again on a coarser k-mesh, and its energy is corrected to the usual mesh by the change that r²SCAN shows between the two. In HSE06, where we tested it, that leaves an error of about 2 meV per atom in an insulator, and up to 20 in a metal. Where both functionals give a crystal no moments and a gap of over 0.15 eV, and r²SCAN shows that the coarser mesh displaces its structure, that is corrected in the same way.", "caveats": ["Spin–orbit coupling, which is left out, may narrow this gap. In our tests on 257 tellurides, pooled over methods from PBE and r²SCAN to hybrids and G₀W₀, it took 0.2 eV off the gap in the median, and up to 0.6.", "HSEsol keeps HSE06's screening length, which HSE06's authors chose partly by its agreement with 13 solids' measured band gaps, and this crystal may have been among them."]}, "structure": {"cell": {"a": 6.966}, "sites": [["Ba", "4a", 0, 0, 0], ["Te", "4b", 0.5, 0.5, 0.5]], "relaxed_in": "HSEsol", "starting_structure": "a measured one from the Crystallography Open Database", "before_relaxation": {"space_group": "Fm-3m", "cell": {"a": 6.986}, "sites": [["Ba", "4a", 0, 0, 0], ["Te", "4b", 0.5, 0.5, 0.5]]}}, "values": {"volume_Å3_per_atom": 42.25, "density_g_per_cm3": 5.21, "formation_energy_eV_per_atom": -2.047, "band_gap_eV": 2.18, "least_direct_gap_eV": 2.58, "magnetic_order": "none"}, "measured": ["Measured at an unlisted temperature: a = 6.986 Å (Wyckoff, Crystal Structures, volume 1, 1963; COD 9008602). The relaxed volume is 0.9% smaller."], "notes_on_the_results": {"notes": ["Relaxed BaTe: space group Fm-3m, 2 atoms in the primitive cell, 42.25 Å³ per atom, 5.21 g/cm³", "Neighbours: Ba has 6 Te at 3.48 Å [BaTe₆ octahedron]. Te has 6 Ba at 3.48 Å.", "Formation energy: −2.047 eV per atom, from bcc Ba (space group Im-3m) and trigonal Te (space group P3_121).", "Magnetism: no moments.", "r²SCAN had relaxed the crystal to 44.04 Å³ per atom.", "Band gap (HSEsol): 2.18 eV, indirect, from Γ to X. The least direct gap is 2.58 eV, at X. Spin–orbit coupling, which is left out, may narrow this gap. In our tests on 257 tellurides, pooled over methods from PBE and r²SCAN to hybrids and G₀W₀, it took 0.2 eV off the gap in the median, and up to 0.6. On this structure r²SCAN's gap is 1.92 eV, and its least direct gap is 2.28 eV."]}, "run_times": {"this_calculation": ["r²SCAN single point, 3 runs (2 atoms): from 1 s (432 k-points) to 2 s (5×5×5 k-mesh, spin-polarised) on 4 vCPUs (AMD EPYC), summing to 4 s.", "r²SCAN relaxation, 2 runs (2 atoms): 2 s (5×5×5 k-mesh, 4 steps) and 3 s (432 k-points, 3 steps) on 4 vCPUs (AMD EPYC).", "HSEsol relaxation (2 atoms, 4×4×4 k-mesh, 3 steps): 15 s on 16 vCPUs (Intel Xeon).", "r²SCAN single point with band energies, 3 runs (2 atoms, 5×5×5 k-mesh): from 1 s (bands at 47 k-points) to 1 s (bands at 6 k-points) on 4 vCPUs (AMD EPYC), summing to 3 s.", "HSEsol single point with band energies (2 atoms, 5×5×5 k-mesh, bands at 1 k-point): 7 s on 16 vCPUs (AMD EPYC).", "Together these used 6.7 vCPU-minutes."]}}